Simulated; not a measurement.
{"formula": "MnP4", "space_group": "Cc", "property": "electric field gradients and quadrupole couplings", "method": {"name": "r²SCAN", "program": "dft", "known_error": "In our tests on 74 crystals, 83 quadrupole couplings of various elements lay typically 10% from the measured ones, and within 25% four times in five, though small ones can be far off."}, "notes": ["The gradients are for atoms at rest. Vzz is the tensor's principal value of largest size. A coupling is the size of eQVzz/h, for the isotope's tabulated quadrupole moment Q (Stone, IAEA, INDC(NDS)-0833, 2021). A site's number counts its element's sites in the structure's order."], "values": {"sites": {"Mn1": {"Vzz_1e21_V_per_m2": -6.43, "asymmetry": 0.77, "Vzz_axis": "towards a neighbouring P", "isotope": "55Mn", "quadrupole_coupling_size_MHz": 51.3, "highest_NQR_line_MHz": 14.1}, "Mn2": {"Vzz_1e21_V_per_m2": -5.77, "asymmetry": 0.75, "Vzz_axis": "towards a neighbouring P", "isotope": "55Mn", "quadrupole_coupling_size_MHz": 46.1, "highest_NQR_line_MHz": 12.7}, "P1": {"Vzz_1e21_V_per_m2": -7.79, "asymmetry": 0.62}, "P2": {"Vzz_1e21_V_per_m2": -6.2, "asymmetry": 0.25}, "P3": {"Vzz_1e21_V_per_m2": -5.59, "asymmetry": 0.27}, "P4": {"Vzz_1e21_V_per_m2": -9.14, "asymmetry": 0.37}, "P5": {"Vzz_1e21_V_per_m2": -6.79, "asymmetry": 0.27}, "P6": {"Vzz_1e21_V_per_m2": 6.38, "asymmetry": 0.38}, "P7": {"Vzz_1e21_V_per_m2": -6.42, "asymmetry": 0.19}, "P8": {"Vzz_1e21_V_per_m2": 5.67, "asymmetry": 0.25}}}, "structure": {"cell": {"a": 5.096, "b": 10.503, "c": 10.86, "beta": 93.82}, "sites": [["Mn", "4a", 0, 0.1001, 0], ["Mn", "4a", 0.2185, 0.2279, 0.2218], ["P", "4a", 0.0187, 0.1156, 0.7875], ["P", "4a", 0.0303, 0.4182, 0.7624], ["P", "4a", 0.1873, 0.4498, 0.9573], ["P", "4a", 0.1952, 0.2467, 0.4405], ["P", "4a", 0.2886, 0.0555, 0.5216], ["P", "4a", 0.3034, 0.2534, 0.0211], ["P", "4a", 0.4135, 0.1199, 0.7113], ["P", "4a", 0.425, 0.4276, 0.6967]], "relaxed_in": "r²SCAN", "starting_structure": "a calculated one from the Materials Project"}, "ground_state": {"method": "r²SCAN", "program": "dft", "energy_above_hull_meV_per_atom": 0, "magnetic_order": "none"}, "notes_on_the_results": {"notes": ["By Löwdin's projections, Mn1's d orbitals hold 6.22 electrons, and dxy + dx²−y² − (dxz + dyz)/2 − dz² is −0.27, with z along the axis of Vzz; Mn2's d orbitals hold 6.20 electrons, and dxy + dx²−y² − (dxz + dyz)/2 − dz² is −0.26, with z along the axis of Vzz. These counts move charge from anions to cations, so they compare only between sites with like neighbours, and to about 0.03 electron. A positive imbalance makes Vzz more positive, but uneven p orbitals, which aren't counted, often outweigh it.", "The remaining notes are on the crystal's structure and ground state.", "At its size, the gap in r²SCAN is typically 20 to 40% too narrow, by our tests, and can be under half the real one."]}, "run_times": {"this_property": ["r²SCAN single point with electric field gradients (20 atoms, 144 k-points): 10 s on 16 vCPUs (AMD EPYC).", "r²SCAN single point (20 atoms, 144 k-points): 16 s on 16 vCPUs (AMD EPYC).", "Together these used 6.9 vCPU-minutes."]}}